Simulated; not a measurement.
{"formula": "La3Au3Bi4", "space_group": "I-43d", "property": "point defect", "of": {"defect": "Te on Bi's site"}, "method": {"name": "HSE06 supercell at one k-point, with the atoms held where r²SCAN+rVV10 left them after a search in PBEsol, and corrected for its size", "program": "VASP 6.6.1, with our DFT code for the band gap and the permittivities, and pydefect 0.10.1 for the correction"}, "notes": ["Charges from +1 to −1 were calculated, in a supercell of 60 atoms whose images lie 10.3 Å apart. There, at one mean-value k-point, away from Γ, VASP relaxed ten defect structures with PBEsol, and then, with r²SCAN+rVV10, the best at each charge that the defect held. A relaxation stops, often at its first step in the second functional, once it is predicted to gain under 4 meV more in the first or 8 meV in the second, and that gain is counted. One that runs out of steps may have up to 50 meV left. The size correction (after Kumagai and Oba) uses a static permittivity of 34.", "Only the nearest neighbours are listed, so longer bonds may be left out.", "A shallow level's depth isn't the hybrid's own, since the model takes its mass and permittivity from the study in r²SCAN.", "The remaining notes are on the crystal's structure and ground state.", "The ground state's band edges weren't searched for again with spin–orbit coupling, so its gap with that may be too wide. The ground state's two gaps alone don't show whether spin–orbit coupling has inverted the bands.", "Without spin–orbit coupling, the gap in r²SCAN+rVV10 of a compound of Pb, Bi or Po can be far wider than the real one, as it is in PbTe and Bi₂Te₃.", "With spin–orbit coupling a gap in r²SCAN+rVV10 is usually too narrow, unless the bands are inverted, so it needn't be nearer the real one than the gap without."], "caution": "Some of these results are doubtful; see the notes after them.", "values": {"host_band_gap_eV": 0.77, "stable_charges": [1, 0], "transition_levels": [{"charges": "+1/0", "above_valence_band_eV": 0.77, "below_conduction_band_eV": 0.0, "kind": "shallow donor"}]}, "structure": {"cell": {"a": 10.334}, "sites": [["La", "12a", 0.375, 0, 0.25], ["Au", "12b", 0.875, 0, 0.25], ["Bi", "16c", 0.0874, 0.0874, 0.0874]], "relaxed_in": "r²SCAN+rVV10", "starting_structure": "a calculated one from the Materials Project"}, "ground_state": {"method": "r²SCAN+rVV10", "program": "our DFT code", "energy_above_hull_meV_per_atom": 0, "magnetic_order": "none"}, "notes_on_the_results": {"notes": ["VASP then ran HSE06 on two of the defect's structures and on the perfect cell, with the atoms held. Those are the states that were stable in r²SCAN or might become so, and the hybrid hasn't tested any other charge. The valence-band top is the perfect cell's highest level, moved by r²SCAN's step from its k-point to the true top, and the gap of 0.8 eV is HSE06's by our DFT code. These values leave out spin–orbit coupling, which narrows the ground state's gap by 0.20 eV.", "As the Fermi level rises through the gap, the defect's charge goes from +1 to 0. (+1/0) is shallow: no deeper state of its electron was found, and a hydrogen-like model with a calculated band mass of 0.21 free-electron masses binds it by under 0.01 eV. No negative state was found to be stable in the gap.", "Counting from the valence-band top, the study from r²SCAN+rVV10's energies, in the same gap, has (+1/0) shallow, under 0.01 eV from the conduction-band bottom by a hydrogen-like model.", "At a charge of +1, it has 3 Au at 2.91 to 2.96 Å and 6 La at 3.55 to 3.62 Å, where Bi had 3 Au at 2.91 Å and 6 La at 3.53 to 3.62 Å.", "In HSE06 some of the charge is in a band at a charge of 0, so that state is left out.", "Much of the conduction-band bottom lies on La, whose 4f levels r²SCAN+rVV10 misplaces, so the defect's levels are less sure than usual. At a charge of −1 the extra electrons spread widely from each of the search's usual starting structures that settled in PBEsol, whose conduction band lies too low. So four distorted starting structures were relaxed again at a k-point where that band lies 0.14 eV higher. None gave a settled structure with those electrons localised in the gap. A DX centre isn't ruled out.", "These further numbers aren't settled. A state at a charge of 0 isn't counted, since some of the charge is in a band. If it is counted, then by HSE06's own states, at +1 and 0, (+1/0) lies 0.30 eV inside the conduction band. The energy of so spread an electron depends on the cell. At its one k-point, the perfect crystal's lowest empty level lies 0.48 eV above the conduction-band bottom, and the electron gains up to 0.08 eV by exchange with itself."], "on_the_method": {"known_error": "Twenty donors' levels were 0.13 eV from measured ones on average, but the eight deeper than 0.1 eV were 0.3 off and the worst 1.2."}}, "run_times": {"this_property": ["Our DFT code, r²SCAN single point, 2 runs (20 atoms): 20 s (3×3×3 k-mesh) and 44 s (5×5×5 k-mesh) on 4 vCPUs (AMD EPYC).", "Our DFT code, r²SCAN single point with band energies, 2 runs (20 atoms, 4×4×4 k-mesh): 18 s (bands at 20 k-points) and 32 s (bands at 28 k-points) on 16 vCPUs (AMD EPYC).", "Our DFT code, r²SCAN single point with band energies (20 atoms, 4×4×4 k-mesh, bands at 12 k-points): 56 s on 4 vCPUs (AMD EPYC).", "Our DFT code, HSE06 single point with band energies (20 atoms, 3×3×3 k-mesh, bands at 3 k-points): 4.8 min on 16 vCPUs (AMD EPYC).", "Our DFT code, r²SCAN single point with band energies (20 atoms, 32 k-points, bands at 4 k-points): 32 s on 4 vCPUs (AMD EPYC).", "Our DFT code, r²SCAN DFPT Γ-point phonons, permittivity and Born charges with their ground state (20 atoms, 5×5×5 k-mesh, further k-points of its own for the field's response): 5.3 min on 16 vCPUs (AMD EPYC).", "pydefect, finite-size charge corrections, 10 runs: 2 s each on 4 vCPUs, summing to 20 s.", "Its runs, timed or not, include those on the perfect crystal, and the semilocal search for the defect's structures."]}}